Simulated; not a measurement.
{"formula": "YSn3", "space_group": "Cmcm", "property": "electric field gradients and quadrupole couplings", "method": {"name": "r²SCAN", "program": "dft", "known_error": "In our tests on 74 crystals, 83 quadrupole couplings of various elements lay typically 10% from the measured ones, and within 25% four times in five, though small ones can be far off."}, "notes": ["The gradients are for atoms at rest. Vzz is the tensor's principal value of largest size. A site's number counts its element's sites in the structure's order.", "Spin–orbit coupling is left out, which can move the gradients at and beside Sn. In our tests it moved some heavy elements' by next to nothing, and Bi's in Bi₂Se₃ by over half.", "The remaining notes are on the crystal's structure and ground state.", "r²SCAN puts grey tin, the reference for Sn, about 0.1 eV per atom too far below white tin, the metal (against the real difference in Mehl et al., arXiv:2010.07168). So a metal's formation energy can be about 0.1 eV too high for each Sn atom, as our fit to measured intermetallics also finds, with a wide scatter. That changes its energy above the hull only where elemental Sn is a competing phase."], "caution": "Some of these results are doubtful; see the notes after them.", "structure": {"cell": {"a": 4.397, "b": 22.288, "c": 4.37}, "sites": [["Y", "4c", 0, 0.0785, 0.25], ["Sn", "4c", 0, 0.4558, 0.25], ["Sn", "4c", 0, 0.6845, 0.25], ["Sn", "4c", 0, 0.814, 0.25]], "relaxed_in": "r²SCAN", "starting_structure": "a guess, made by putting other elements into another crystal's structure, and relaxing or resizing it with learned potentials"}, "values": {"sites": {"Y": {"Vzz_1e21_V_per_m2": -1.07, "asymmetry": 0.66}, "Sn1": {"Vzz_1e21_V_per_m2": 15.1, "asymmetry": 0.94, "Vzz_axis": "along b"}, "Sn2": {"Vzz_1e21_V_per_m2": 10.4, "asymmetry": 0.93, "Vzz_axis": "along c"}, "Sn3": {"Vzz_1e21_V_per_m2": 10.6, "asymmetry": 0.65, "Vzz_axis": "along a"}}}, "ground_state": {"method": "r²SCAN", "program": "dft", "energy_above_hull_meV_per_atom": 4, "magnetic_order": "none"}, "notes_on_the_results": {"notes": ["By Löwdin's projections, Sn1's p orbital along the axis of Vzz holds 0.81 electrons, and the two across it 1.01 each on average; Sn2's p orbital along the axis of Vzz holds 0.80 electrons, and the two across it 0.90 each on average; Sn3's p orbital along the axis of Vzz holds 0.79 electrons, and the two across it 0.89 each on average. These counts move charge from anions to cations, so they compare only between sites with like neighbours, and to about 0.03 electron. In our tests an imbalance of under 0.2 electron followed the gradient poorly.", "At Y, a coarser mesh of k-points may change the gradient by up to a quarter, or by 0.04 × 10²¹ V/m² where it is small.", "Where the asymmetry is near 1, Vzz's sign and axis say little."]}, "run_times": {"this_property": ["r²SCAN single point with electric field gradients, 2 runs (8 atoms): 9 s (880 k-points) and 32 s (1,980 k-points) on 16 vCPUs.", "r²SCAN single point (8 atoms, 480 k-points): 47 s on 4 vCPUs (Intel Xeon).", "Together these used 14 vCPU-minutes."]}}